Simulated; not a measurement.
{"formula": "FrCoAlF6", "space_group": "Imma", "property": "altermagnetism and spin splitting", "method": {"name": "r²SCAN+U (U = 2.3 eV on Co)", "program": "dft", "known_error": "Its classing of a given order agreed with a second analysis for all 137 antiferromagnets in our tests, and r²SCAN overstated the largest splitting by 40% in the one metal that we set against photoemission (Yang et al., arXiv:2405.12575)."}, "notes": ["These values belong to the calculated collinear order, which may well not be the real one, and another order would have others.", "The remaining notes are on the crystal's structure and ground state.", "Nearly all the compounds of Fr from which the hull is built are copies of like elements' compounds, so a missing competing phase is likelier than usual.", "In our tests on five chlorides and bromides, the gap in r²SCAN with a U was up to 1.5 eV too narrow. We have tested no fluoride, whose gap may be several eV too narrow.", "r²SCAN+U can choose the wrong magnetic order, or give one to a crystal that really has none."], "caution": "Some of these results are doubtful; see the notes after them.", "values": {"is_altermagnet": true, "largest_spin_moment_within_a_sphere_μB": 2.64, "wave_type": "d", "mean_splitting_in_the_top_1_eV_of_filled_states_eV": 0.002, "mean_splitting_in_the_bottom_1_eV_of_empty_states_eV": 0.0, "largest_splitting_in_those_filled_states_eV": 0.016, "is_clearly_below_other_sorts_of_order": false, "best_other_order_less_best_altermagnet_meV_per_magnetic_atom": 0.1}, "structure": {"cell": {"a": 7.102, "b": 7.363, "c": 10.155}, "sites": [["Fr", "4e", 0, 0.25, 0.6182], ["Co", "4a", 0, 0, 0], ["Al", "4c", 0.25, 0.25, 0.25], ["F", "4e", 0, 0.25, 0.294], ["F", "4e", 0, 0.25, 0.9213], ["F", "16j", 0.2108, 0.0769, 0.1284]], "relaxed_in": "r²SCAN+U (U = 2.3 eV on Co)", "starting_structure": "a guess, made by putting other elements into another crystal's structure, with its cell estimated from like compounds, by learned potentials and a fit to DFT's volumes"}, "ground_state": {"method": "r²SCAN+U", "program": "dft", "energy_above_hull_meV_per_atom": 0, "magnetic_order": "antiferromagnetic"}, "notes_on_the_results": {"notes": ["In the calculated order, spins are opposed in all of the Co–Co pairs at 3.68 Å. The real crystal's pattern can be another.", "It is an altermagnet, of d-wave type. No translation or inversion takes one spin's atoms to the other's, but a twofold rotation does. So the two spins' bands are split, with a sign that changes across two surfaces through Γ. Of the orders that were searched, the best that isn't an altermagnet lies within 0.5 meV per Co of it, which is too close to rank. That compares the best order of each sort on the structure and k-points of the search's rougher runs, and so leaves out what each gains by relaxing. An order that alternates from cell to cell is no altermagnet. For each of the 4 distinct ways to double the cell, the one that is most like this order was also run, with no atom moved from this order's own relaxed structure. The lowest of those, which alternates across the (101) planes, lies within 0.5 meV per Co of it, which is too close to rank. The energy that is given for the best other order counts the lowest of the doubled cells too.", "The splittings leave out spin–orbit coupling, and are between each band and the same band of the other spin at its k-point. A mean splitting is over a mesh of 251 k-points that is skewed to keep off the planes where symmetry allows no splitting. The largest splitting found in the top 1 eV of the filled states is 0.016 eV, between −0.21 and −0.20 eV from the valence top, at the zone-boundary point k = (0, 0.5, 0.5). Bands are paired in order of energy, which understates a splitting where they cross. Here k is in the reciprocal axes of the conventional cell."]}, "run_times": {"this_property": ["r²SCAN+U single point with band energies (18 atoms, 144 k-points, bands at 125 k-points, spin-polarised): 29 s on 16 vCPUs (AMD EPYC).", "r²SCAN+U single point, 5 runs (spin-polarised): from 17 s to 67 s (both of those: 36 atoms, 32 k-points) on 16 vCPUs, summing to 3.7 min.", "Together these used 67 vCPU-minutes."]}}